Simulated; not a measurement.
{"formula": "Sr3Ca5", "space_group": "Cmmm", "property": "plasma frequency and Fermi velocity", "method": {"name": "r²SCAN", "program": "The DFT code and BoltzTraP2 26.3.1", "known_error": "In our tests on 28 metals, its plasma frequencies missed the measured ones by 13% in the median and were mostly too high, most of all in the magnets Fe and FeSn, at 1.7 and 2.6 times the measured."}, "notes": ["BoltzTraP2 interpolated the bands from 4513 irreducible k-points. The sums over the Fermi surface are at 300 K, without spin–orbit coupling. The plasma frequency is Drude's, unscreened. All electrons are taken to have one mean free path λ, which isn't calculated. Correlations that make electrons heavier are left out.", "These are the figures of the magnetic order that is given, and can change much with that order."], "caution": "The crystal's structure or ground state is in some doubt; see the notes after the results.", "values": {"plasma_frequency_eV": 3.11, "rms_fermi_velocity_1e5_m_per_s": 3.85, "resistivity_times_mean_free_path_1e-16_ohm_m2": 21.7, "lowest_plasma_frequency_eV": 2.98, "highest_plasma_frequency_eV": 3.2, "resistivity_times_mean_free_path_along_best_axis_1e-16_ohm_m2": 20.8, "resistivity_times_mean_free_path_along_worst_axis_1e-16_ohm_m2": 23.2}, "structure": {"cell": {"a": 11.506, "b": 11.603, "c": 5.742}, "sites": [["Sr", "2a", 0, 0, 0], ["Sr", "4j", 0, 0.2542, 0.5], ["Ca", "2b", 0.5, 0, 0], ["Ca", "4e", 0.25, 0.25, 0], ["Ca", "4h", 0.2545, 0, 0.5]], "relaxed_in": "r²SCAN", "starting_structure": "a calculated one from the Alexandria database"}, "ground_state": {"method": "r²SCAN", "program": "dft", "energy_above_hull_meV_per_atom": 25, "magnetic_order": "ferromagnetic", "kind_of_order_is_decided_in_this_method": false}, "notes_on_the_results": {"notes": ["The plasma frequency is 3.20 eV along c, 3.13 along b and 2.98 along a, with a root mean square of 3.11.", "The resistivity times λ is 20.8 × 10⁻¹⁶ Ω m² along c, 21.2 along b and 23.2 along a, with a harmonic mean of 21.7.", "The mean plasma frequency is 2.24 eV for the majority spin and 2.15 eV for the minority spin, which add in squares. In these sums the two spins have 0.55 and 0.64 states per eV and atom, with root-mean-square velocities of 4.09 and 3.63 × 10⁵ m/s. With one relaxation time, the current's spin polarisation is 4%, in favour of the majority spin.", "The remaining notes are on the crystal's structure and ground state.", "The magnetic order is undecided, since the lowest states are too close to rank with confidence. DFT often gives a metal weak moments that the real one lacks, so this one's may not be real."]}, "run_times": {"this_property": ["r²SCAN single point with band energies, 15 runs (8 atoms, 216 k-points, spin-polarised): from 33 s (bands at 97 k-points) to 77 s (bands at 1,128 k-points) on 16 vCPUs (AMD EPYC), summing to 14 min.", "BoltzTraP2, band interpolation and Boltzmann transport, 5 runs (8 atoms): from 5 s (18 bands, 45 irreducible k-points) to 19 s (20 bands, 1,668 irreducible k-points) on 4 vCPUs (AMD EPYC), summing to 41 s.", "BoltzTraP2, band interpolation and Boltzmann transport (8 atoms, 20 bands, 4,513 irreducible k-points): 76 s on 32 vCPUs (AMD EPYC).", "Together these used 4.3 vCPU-hours."]}}